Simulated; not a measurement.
{"material": "amorphous SiO₂/largely crystalline HfO₂ with an oxide layer of 75% Mg and 25% Ba", "family": "dipole layers between amorphous silica and largely crystalline hafnia", "design": {"dopant": "Mg", "codopant": "Ba", "share": 25}, "added_cations_1e14_per_cm2": {"Ba": 1.81, "Mg": 5.44}, "method": "Learned potentials made this structure. NEP89 quenched the two films, and PET-MAD relaxed them, and then, with every mass set to 25 u, melted the middle of the stack at 5000 K, held it at 3200 K for 4.5 ps, cooled it to 1400 K in 9 ps and then to 100 K, and relaxed it. r²SCAN at 500 eV (PAW, Γ point, dipole correction) then relaxed it for up to 12 steps, towards 0.12 eV/Å. Atoms tagged 0 stayed where the potentials put them, and those tagged 2 moved as one body. The undoped stacks' and crystalline oxides' values were calculated beforehand in the DFT code, with the same PAW files. A threshold shift is the vacuum step of a blank, which is the same stack with a layer of HfO₂, less this stack's.", "check_against_measurements": "This method missed its check: for six elements, differences between mean shifts were 0.32 V off, where 0.25 was allowed and predicting no change gives 0.44. That supports a large change's direction, and not its size. The other quantities are unchecked. No measured shift was compared for Ba.", "limits": "There is no silicon channel, gate metal or fixed charge, and the layer was put at the interface by hand. The potentials have no explicit long-range electrostatics. PET-MAD's energies favour large dipoles more than r²SCAN's do, so it probably exaggerates differences between layers. The slab's free faces can set its gap. The melt's height is fixed by an assumed volume for each oxide, which the added thickness mostly repeats.", "note": "This is one small glass. Its step scatters from glass to glass by 0.6 to 1.2 V, depending on the layer, so only the mean of many is a prediction. A state's shares are as the DFT code divides it among the atoms, and another division would give other shares.", "zero_of_the_shifts": "The blank only adds HfO₂ to HfO₂, which should shift nothing, yet its vacuum step lies 0.26 ± 0.05 V from that of the stack with no layer, for an unknown cause. So the zero of these shifts is unsure by about that much, and those from the blank were mostly more negative than the measured ones.", "threshold_shift_of_all_cells_V": {"mean": -0.705, "standard_error": 0.079, "cells": 128, "mean_from_the_stack_with_no_layer": -0.441}, "r2SCAN": {"vacuum_step_hafnia_less_silica_eV": -0.318, "slab_gap_eV": 4.109, "highest_filled_state_shares": {"O": 0.95, "Si": 0.0, "Hf": 0.04, "Mg": 0.01, "Ba": 0.0}, "lowest_empty_state_shares": {"O": 0.49, "Si": 0.04, "Hf": 0.38, "Mg": 0.08, "Ba": 0.02}, "threshold_shift_V": -1.578, "largest_force_left_eV_per_angstrom": 0.11, "dopants": {"Ba": {"effective_coordination_number": 6.76, "oxygen_bond_angstrom": 2.735, "share_of_its_oxygens_on_Si": 0.8, "share_of_its_oxygens_on_Hf": 0.33}, "Mg": {"effective_coordination_number": 4.13, "oxygen_bond_angstrom": 2.017, "share_of_its_oxygens_on_Si": 0.57, "share_of_its_oxygens_on_Hf": 0.52}}, "Si_O_Si_bridges": 41, "oxygens_on_one_Si": 14, "O_O_bonds": 0}, "structure_from_the_learned_potentials": {"cell_angstrom": [10.5, 10.5, 28.0], "elements": "O O O O Si Si O Si Si Si Si O O Si O O O O Si O O O Si O O O Si Si O Si Si Si Si O O O O Si O O O Si O Si O O O O Si O O O O O O Si Si O Si O O O O O Si O O O O Si O O Hf O O O O O O O O O O O O O O Hf O Hf O Hf O O Hf O O O O O Hf Hf O Hf O O O O O Hf O Hf Hf Hf O Hf O Hf O Hf O O O O O O Hf Hf Hf O Hf O O O Hf Hf Hf O O O O Hf Hf O O Mg O O O Ba Mg O Mg Mg Mg Ba O O O Mg", "tags": "1110011010111111010010010010010001010111011110111000001101001110101001011121111211222112221122121211212122222221122212121212111222121121211211121111111111111111", "positions_angstrom": [[1.525, 5.205, 10.969], [10.3, 6.763, 13.662], [2.322, 6.212, 13.071], [1.158, 9.436, 7.102], [10.282, 9.322, 7.908], [6.392, 6.03, 12.375], [5.276, 3.17, 14.679], [3.871, 9.848, 6.416], [1.088, 5.839, 14.131], [7.702, 5.45, 6.368], [3.926, 0.176, 9.328], [3.8, 6.558, 10.655], [0.873, 7.078, 9.367], [9.277, 6.521, 12.448], [2.61, 1.856, 14.874], [8.669, 2.443, 12.502], [6.388, 6.367, 6.168], [1.501, 8.722, 11.443], [8.786, 3.986, 8.761], [4.925, 8.612, 6.246], [10.258, 4.568, 9.144], [4.45, 1.598, 8.738], [5.206, 7.167, 6.929], [5.28, 1.369, 12.209], [5.641, 7.363, 8.494], [8.546, 9.056, 5.328], [2.368, 10.053, 11.765], [4.771, 2.083, 7.224], [7.656, 3.997, 5.633], [1.058, 5.482, 9.447], [1.164, 9.407, 5.49], [3.706, 4.853, 7.824], [9.131, 0.048, 5.731], [4.861, 4.93, 8.975], [3.899, 6.18, 6.889], [8.074, 3.517, 10.131], [9.299, 10.493, 7.361], [8.153, 3.735, 11.746], [10.444, 1.411, 14.7], [5.071, 10.018, 10.263], [9.624, 7.906, 7.448], [0.362, 8.19, 10.43], [6.372, 9.456, 12.614], [5.256, 10.312, 11.905], [2.631, 0.378, 10.365], [0.422, 7.996, 5.082], [1.538, 0.47, 12.834], [6.404, 6.325, 10.766], [5.174, 6.357, 9.727], [3.931, 3.467, 6.992], [6.352, 2.299, 7.092], [4.395, 0.877, 6.181], [0.125, 0.099, 5.024], [2.744, 9.601, 5.231], [3.767, 9.67, 12.467], [1.493, 0.78, 14.512], [9.46, 7.758, 5.812], [9.64, 7.551, 11.263], [7.792, 2.586, 6.438], [8.871, 6.288, 5.592], [9.233, 4.979, 11.932], [6.741, 4.354, 12.364], [7.745, 6.87, 12.935], [8.246, 1.367, 5.449], [6.565, 3.836, 15.367], [8.867, 2.793, 7.65], [0.544, 4.333, 14.186], [2.251, 5.004, 8.523], [7.91, 5.144, 7.973], [3.007, 5.561, 11.718], [3.472, 9.816, 8.004], [10.392, 9.434, 9.512], [1.991, 2.421, 17.83], [2.658, 7.787, 17.572], [1.576, 9.429, 22.973], [6.188, 4.024, 17.013], [0.571, 6.133, 18.474], [7.994, 7.65, 17.464], [5.861, 6.008, 18.829], [6.818, 5.931, 22.975], [3.315, 9.513, 19.296], [0.703, 0.862, 17.341], [1.89, 7.678, 21.156], [9.633, 9.434, 22.923], [9.63, 5.938, 22.93], [1.565, 9.872, 15.311], [8.487, 2.324, 19.357], [5.671, 0.681, 22.544], [4.42, 4.188, 20.963], [8.262, 5.934, 21.454], [5.654, 9.216, 18.344], [4.353, 7.616, 18.773], [4.42, 0.681, 20.958], [7.146, 4.183, 21.16], [6.526, 6.372, 16.818], [7.145, 0.682, 21.159], [0.547, 2.541, 19.215], [4.376, 5.941, 22.921], [8.706, 5.915, 19.362], [8.892, 3.831, 17.283], [5.674, 4.182, 22.547], [4.698, 0.624, 18.788], [7.144, 7.683, 21.162], [4.81, 4.228, 18.848], [1.894, 0.681, 21.156], [9.673, 0.682, 20.969], [9.632, 2.432, 22.924], [6.819, 9.433, 22.976], [1.891, 4.185, 21.15], [3.008, 9.43, 21.44], [4.377, 9.434, 22.913], [9.872, 0.686, 18.95], [1.754, 9.555, 17.679], [0.428, 0.68, 22.55], [9.672, 4.185, 20.97], [5.67, 7.682, 22.548], [10.442, 8.681, 17.086], [0.428, 4.181, 22.551], [4.536, 6.55, 16.838], [0.426, 7.68, 22.554], [0.592, 9.518, 19.305], [1.575, 5.927, 22.974], [8.599, 0.686, 17.284], [1.575, 2.434, 22.967], [7.784, 2.731, 15.324], [3.317, 2.362, 19.357], [7.436, 2.378, 17.646], [3.011, 5.932, 21.442], [8.26, 9.433, 21.452], [4.378, 2.433, 22.912], [9.986, 4.382, 18.837], [6.819, 2.432, 22.971], [5.971, 0.893, 16.945], [3.444, 3.946, 17.348], [8.263, 2.432, 21.45], [9.636, 7.771, 18.768], [3.01, 2.434, 21.438], [8.463, 9.512, 19.244], [5.833, 2.427, 18.995], [9.673, 7.679, 20.97], [0.938, 4.019, 17.091], [2.236, 5.716, 17.347], [7.24, 9.548, 17.028], [4.42, 7.681, 20.96], [1.724, 6.343, 15.51], [4.345, 1.79, 15.779], [3.315, 0.766, 17.312], [7.031, 5.357, 15.117], [3.277, 5.813, 19.264], [0.924, 2.92, 12.101], [8.406, 1.284, 14.092], [5.09, 6.357, 13.155], [10.013, 10.199, 15.896], [7.257, 8.604, 14.022], [10.057, 3.413, 15.661], [3.778, 7.961, 14.674], [3.565, 4.101, 11.978], [6.303, 8.214, 15.71], [8.232, 9.977, 15.032], [5.019, 3.147, 12.733]]}, "structure_after_r2SCAN": {"cell_angstrom": [10.5, 10.5, 28.0], "elements": "O O O O Si Si O Si Si Si Si O O Si O O O O Si O O O Si O O O Si Si O Si Si Si Si O O O O Si O O O Si O Si O O O O Si O O O O O O Si Si O Si O O O O O Si O O O O Si O O Hf O O O O O O O O O O O O O O Hf O Hf O Hf O O Hf O O O O O Hf Hf O Hf O O O O O Hf O Hf Hf Hf O Hf O Hf O Hf O O O O O O Hf Hf Hf O Hf O O O Hf Hf Hf O O O O Hf Hf O O Mg O O O Ba Mg O Mg Mg Mg Ba O O O Mg", "tags": "1110011010111111010010010010010001010111011110111000001101001110101001011121111211222112221122121211212122222221122212121212111222121121211211121111111111111111", "positions_angstrom": [[1.574, 5.202, 10.957], [10.426, 6.674, 13.66], [2.454, 6.234, 13.013], [1.158, 9.436, 7.102], [10.282, 9.322, 7.908], [6.52, 5.948, 12.338], [5.564, 3.094, 14.62], [3.871, 9.848, 6.416], [1.268, 5.798, 14.088], [7.702, 5.45, 6.368], [3.994, 0.153, 9.316], [3.87, 6.552, 10.633], [0.898, 7.067, 9.327], [9.4, 6.448, 12.443], [2.95, 1.771, 14.749], [8.849, 2.371, 12.443], [6.388, 6.367, 6.168], [1.588, 8.668, 11.393], [8.786, 3.986, 8.761], [4.925, 8.612, 6.246], [10.266, 4.567, 9.124], [4.45, 1.598, 8.738], [5.206, 7.167, 6.929], [5.28, 1.324, 12.155], [5.641, 7.363, 8.494], [8.546, 9.056, 5.328], [2.495, 9.962, 11.727], [4.771, 2.083, 7.224], [7.656, 3.997, 5.633], [1.064, 5.474, 9.45], [1.164, 9.407, 5.49], [3.706, 4.853, 7.824], [9.131, 0.048, 5.731], [4.888, 4.918, 8.946], [3.899, 6.18, 6.889], [8.115, 3.474, 10.122], [9.299, 10.493, 7.361], [8.286, 3.668, 11.732], [10.754, 1.381, 14.663], [5.178, 9.998, 10.198], [9.624, 7.906, 7.448], [0.417, 8.169, 10.409], [6.502, 9.452, 12.568], [5.358, 10.27, 11.85], [2.714, 0.329, 10.352], [0.422, 7.996, 5.082], [1.708, 0.402, 12.79], [6.48, 6.249, 10.725], [5.231, 6.329, 9.715], [3.931, 3.467, 6.992], [6.352, 2.299, 7.092], [4.395, 0.877, 6.181], [0.125, 0.099, 5.024], [2.744, 9.601, 5.231], [3.901, 9.542, 12.382], [1.786, 0.73, 14.45], [9.46, 7.758, 5.812], [9.736, 7.51, 11.276], [7.792, 2.586, 6.438], [8.871, 6.288, 5.592], [9.362, 4.915, 11.904], [6.875, 4.284, 12.332], [7.86, 6.813, 12.872], [8.246, 1.367, 5.449], [6.868, 3.747, 15.288], [8.867, 2.793, 7.65], [0.79, 4.269, 14.091], [2.251, 5.004, 8.523], [7.91, 5.144, 7.973], [3.084, 5.538, 11.675], [3.472, 9.816, 8.004], [10.415, 9.421, 9.511], [2.34, 2.333, 17.754], [3.014, 7.704, 17.47], [1.971, 9.334, 22.874], [6.538, 3.946, 16.932], [0.944, 6.034, 18.401], [8.344, 7.549, 17.354], [6.225, 5.936, 18.714], [7.214, 5.836, 22.876], [3.683, 9.428, 19.196], [1.05, 0.774, 17.257], [2.286, 7.584, 21.057], [10.029, 9.339, 22.824], [10.025, 5.843, 22.831], [1.876, 9.811, 15.218], [8.868, 2.237, 19.248], [6.066, 0.586, 22.445], [4.816, 4.093, 20.864], [8.658, 5.839, 21.355], [6.012, 9.122, 18.262], [4.707, 7.528, 18.684], [4.816, 0.586, 20.859], [7.541, 4.088, 21.061], [6.861, 6.283, 16.71], [7.54, 0.587, 21.06], [0.926, 2.45, 19.139], [4.772, 5.846, 22.822], [9.073, 5.813, 19.254], [9.234, 3.74, 17.191], [6.07, 4.088, 22.448], [5.05, 0.541, 18.694], [7.54, 7.588, 21.063], [5.178, 4.142, 18.751], [2.289, 0.586, 21.057], [10.068, 0.588, 20.87], [10.028, 2.337, 22.826], [7.214, 9.338, 22.877], [2.286, 4.09, 21.051], [3.404, 9.335, 21.341], [4.773, 9.339, 22.814], [10.229, 0.586, 18.855], [2.109, 9.466, 17.602], [0.823, 0.586, 22.452], [10.067, 4.09, 20.872], [6.065, 7.587, 22.449], [10.8, 8.579, 16.998], [0.824, 4.086, 22.452], [4.863, 6.438, 16.731], [0.821, 7.585, 22.455], [0.963, 9.43, 19.215], [1.97, 5.832, 22.875], [8.943, 0.576, 17.185], [1.97, 2.34, 22.868], [8.069, 2.626, 15.263], [3.698, 2.253, 19.254], [7.79, 2.276, 17.553], [3.406, 5.837, 21.343], [8.656, 9.338, 21.353], [4.773, 2.338, 22.813], [10.343, 4.281, 18.745], [7.214, 2.337, 22.872], [6.311, 0.795, 16.854], [3.799, 3.848, 17.267], [8.658, 2.337, 21.351], [9.995, 7.66, 18.668], [3.405, 2.339, 21.339], [8.838, 9.409, 19.146], [6.204, 2.334, 18.901], [10.068, 7.584, 20.871], [1.29, 3.926, 17.003], [2.594, 5.626, 17.256], [7.573, 9.436, 16.952], [4.815, 7.586, 20.861], [1.946, 6.274, 15.456], [4.666, 1.698, 15.703], [3.662, 0.671, 17.204], [7.349, 5.255, 15.003], [3.652, 5.723, 19.16], [1.101, 2.832, 12.015], [8.726, 1.212, 14.055], [5.215, 6.229, 13.124], [10.336, 10.093, 15.823], [7.485, 8.596, 13.92], [10.397, 3.334, 15.603], [4.024, 7.886, 14.646], [3.634, 4.065, 11.91], [6.608, 8.146, 15.628], [8.568, 9.893, 14.906], [5.097, 3.113, 12.712]]}, "run_times": ["melt and quench of 2 cells with the learned potential PET-MAD, 64 runs (160 atoms): 1,922 to 4,741 s each on 4 vCPUs (AMD EPYC, Intel Xeon).", "r²SCAN relaxation, 128 runs (160 atoms): 96 to 1,049 s each on 16 vCPUs (AMD EPYC, Intel Xeon).", "HSE06 single point, 4 runs (160 atoms): 416 to 700 s each on 16 vCPUs (AMD EPYC, Intel Xeon)."]}